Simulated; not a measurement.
{"fragment": "Ir(CH2CHCH2)3", "formula": "IrC9H15", "face": "Ir(211)", "about": "Part of a network of reactions for the thermal atomic layer deposition of Ir on itself. The slab was cut from the crystal at rev-vdW-DF2's lattice (a = 3.859 Å), and is 8.5 Å thick, with its lowest 50% of atoms held. It has (111) terraces three atoms wide, between (100) steps. In rev-vdW-DF2's tests of this slab with Cl, CO and an adatom, a finer k-mesh than the energies' moved an energy of adsorption by up to 0.008 eV (0.4%), a wider cell (where the site was the same) by 0.009 eV (0.5%), and more held layers by 0.02 eV (1.2%), where the percentages are of those energies' mean size.", "method": "Plane-wave PAW DFT. rev-vdW-DF2 made the structures and vibrations, from starts that learned potentials proposed, and r²SCAN+rVV10, optB88-vdW and RPBE are single points on those structures. optB88-vdW is close kin to rev-vdW-DF2, so their agreement shows little, and RPBE has no dispersion, so it binds large fragments too weakly. A star marks what is adsorbed. Each fragment is alone in its cell on a clean face, where a film that grows is crowded and rough. Energies are electronic, with no zero-point energy unless they say so. The slab is Ir120, with its lowest 60 atoms held, in a cell of 1.82 nm² by 25 Å, with a dipole correction. Its k-mesh is 2×2 shifted for structures and 2×2 shifted for energies, which are extrapolated from a Gaussian smearing of 0.2 eV. Each energy had a search for lower electronic states. rev-vdW-DF2's also tested for a magnet, and the other methods have spin only where it found one. Free molecules and solids were relaxed in rev-vdW-DF2 too, in cells and meshes of their own, and each method has one cutoff for them and the slab. Atoms count as bonded within 1.22 times the sum of their covalent radii plus 0.1 Å, and hollows of different stacking aren't told apart. Wavenumbers are with the slab held still, so by the reduced mass the stretch of a bond to one of its atoms is too low, by up to about half where that atom is much the lighter.", "search": "The learned potential PET-MAD relaxed 112 starts, which were made by bringing the free molecule down onto the face, and as that could put its centre on the slab, 24 more that were docked. It then tried 96 changes to the lowest. Another learned potential relaxed 144 more starts. DFT relaxed 4 of the proposed structures. Its state came from none of those searches' starts, but from a second search or a saddle's descent.", "known_errors": ["Against 9 binding energies of H, O and small molecules on Ru, Rh and Ir, derived from measurements, the mean absolute error was 0.33 eV (29% of the mean size) in rev-vdW-DF2, 0.49 (43%) in r²SCAN+rVV10, 0.33 (29%) in optB88-vdW and 0.29 (25%) in RPBE. In rev-vdW-DF2, all of them were too strong. RPBE's error is mostly that of NH₃ and two alkanes, which it binds too weakly or not at all. In rev-vdW-DF2, 7 differences between them of over 0.2 eV (0.61 on average) were 25% off, and 100% had the right sign. So rev-vdW-DF2 missed our pass mark (0.2 eV and 25%, with differences under 50% off and 85% right in sign). Trends between faces are barely tested. No measured case had a halogen, a precursor or a large ligand, or was on Mo or a compound.", "In all 26 whole reactions that were checked against tabulated enthalpies (of metal halides, carbonyls and RuO₄), all four methods put the way from the gaseous precursor to the film too far uphill, by a mean 1.6 to 1.9 eV a molecule (47% to 57% of the mean size). Their spread doesn't show this error, and how it's shared among the steps is unknown.", "A random 75 early fragments were searched again, about three times as hard and from another seed. In rev-vdW-DF2 that found a state over 0.1 eV lower (3% of a mean formation energy) in 6 of them, by at most 0.8 eV. The larger ones among them had had about 50 to 65 starts on PET-MAD, where later ones have 112."], "first_starts_that_became_something_else_on_PET-MAD": {"Ir(CH2CHCH2)2(CH2CHCH)* + H*": 5, "Ir(CH2CHCH2)2* + CH2CHCH2*": 3, "IrH(CH2CHCH2)2(CH2CCH2)*": 1}, "adsorption_energy_eV": {"reaction": "Ir(CH2CHCH2)3(g) → Ir(CH2CHCH2)3*", "rev-vdW-DF2": -5.52, "r²SCAN+rVV10": -6.32, "optB88-vdW": -5.32, "RPBE": -2.86, "range": "3.46 eV, 69% of their mean size (1.00 eV without RPBE)", "signs": "agree"}, "formation_energy_eV": {"reaction": "Ir(solid) + 9 CH4(g) → Ir(CH2CHCH2)3* + 10.5 H2(g)", "rev-vdW-DF2": 5.24, "r²SCAN+rVV10": 5.51, "optB88-vdW": 5.37, "RPBE": 8.9, "range": "3.66 eV, 59% of their mean size (0.27 eV without RPBE)", "signs": "agree"}, "desorption": {"about": "Whole, by detailed balance with an ideal gas, assuming that every collision sticks with no barrier, on 15 sites a nm². It may react sooner. The adsorbate's atoms vibrate harmonically on a rigid slab, with imaginary modes and those under 50 cm⁻¹ raised to that, which understates the entropy of what is loosely bound.", "°C": [200, 300, 400], "rev-vdW-DF2_zero_point_change_on_adsorbing_eV": -0.1, "free_energy_of_adsorption_at_10_Pa_eV": {"rev-vdW-DF2": [-4.09, -3.78, -3.47], "r²SCAN+rVV10": [-4.89, -4.58, -4.27], "optB88-vdW": [-3.9, -3.58, -3.27], "RPBE": [-1.43, -1.12, -0.81]}, "log10_rate_constant_per_s": {"rev-vdW-DF2": [-39.9, -29.6, -22.4], "r²SCAN+rVV10": [-48.4, -36.6, -28.4], "optB88-vdW": [-37.8, -27.9, -20.9], "RPBE": [-11.6, -6.2, -2.5], "range": [36.8, 30.4, 25.9], "range_without_RPBE": [10.6, 8.7, 7.5]}}, "in_rev-vdW-DF2": {"bonded": "Ir to 5 Ir; C to 1 Ir (×4); C to 2 Ir; H to 1 Ir", "bonds_to_the_slab_Å": {"Ir1–Ir(s)": [2.72, 2.73, 2.78, 2.85, 2.94], "C2–Ir(s)": [2.14], "C5–Ir(s)": [2.22], "C10–Ir(s)": [2.11, 2.38], "H11–Ir(s)": [1.9], "C18–Ir(s)": [2.09], "C21–Ir(s)": [2.2]}, "own_bonds_Å": {"C2–C5": 1.44, "Ir1–C7": 2.25, "C5–C7": 1.5, "C10–H11": 1.18, "Ir1–C13": 2.27, "C10–C13": 1.48, "Ir1–C15": 2.16, "C13–C15": 1.42, "C18–C21": 1.49, "Ir1–C23": 2.13, "C21–C23": 1.49}, "bader_charge_e": -0.21, "bader_charges_e": {"Ir1": 0.33, "C2": -0.12, "C5": -0.07, "C7": -0.11, "C10": -0.2, "C13": -0.05, "C15": -0.08, "C18": -0.14, "C21": -0.09, "C23": -0.08}, "work_function_eV": {"clean": 5.53, "with_it": 4.64}, "d_band_centre_of_the_bonded_atoms_when_clean_eV": -2.04, "largest_move_of_a_slab_atom_Å": 0.13, "wavenumbers_cm-1": "65 78 95 106 123 140 162 184 201 227 253 255 326 347 353 385 394 439 452 453 502 516 536 586 620 651 685 725 752 793 836 850 854 902 916 919 928 969 980 987 1016 1029 1083 1088 1116 1125 1150 1159 1172 1174 1201 1277 1302 1332 1376 1379 1389 1394 1423 1460 2157 2878 2893 2913 2938 2947 2953 2968 2988 3000 3008 3015 3046 3071 3095", "poses_and_their_eV_above_it_on_the_structures_mesh": [["Ir to 5 Ir; C to 1 Ir (×4); C to 2 Ir; H to 1 Ir", 0.0], ["Ir to 5 Ir; C to 1 Ir (×5); H to 1 Ir", 0.16], ["Ir to 5 Ir; C to 2 Ir (×2); C to 1 Ir (×3); H to 1 Ir", 0.42], ["Ir to 5 Ir; C to 1 Ir (×5)", 0.93]], "structure_Å": "Ir1 0.00 0.00 1.03; C2 4.49 -0.06 2.21; H3 4.63 0.99 2.49; H4 5.24 -0.74 2.62; C5 3.16 -0.54 1.96; H6 2.99 -1.61 2.13; C7 1.93 0.32 2.13; H8 2.19 1.38 2.02; H9 1.61 0.17 3.17; C10 -1.45 -2.75 1.77; H11 -1.11 -3.88 1.81; H12 -2.33 -2.72 2.43; C13 -0.33 -1.90 2.23; H14 0.67 -2.36 2.29; C15 -0.63 -0.73 2.96; H16 -1.69 -0.51 3.14; H17 0.03 -0.40 3.77; C18 -2.41 3.47 1.93; H19 -1.60 4.21 2.05; H20 -3.25 3.68 2.60; C21 -1.96 2.05 1.94; H22 -2.57 1.42 2.62; C23 -0.49 1.81 2.04; H24 0.08 2.61 1.53; H25 -0.15 1.75 3.09; Ir(s) -0.38 1.45 -1.31; Ir(s) 0.17 -1.24 -1.39; Ir(s) 2.02 0.59 -0.71; Ir(s) -2.60 1.02 0.10; Ir(s) -2.08 -1.69 0.06; Ir(s) 4.35 -0.35 0.09; Ir(s) -1.52 -4.37 0.02; Ir(s) -3.24 3.66 0.02"}, "run_times": ["a search for a fragment's poses with the learned potential PET-MAD (145 atoms): 1,991 s on 16 vCPUs (Intel Xeon).", "relaxations with a learned potential, and not DFT (145 atoms): 43 s on one shared H100.", "rev-vdW-DF2 relaxation of a slab, 5 runs (120 to 145 atoms): 117 to 2,426 s each on 16 vCPUs (AMD EPYC, Intel Xeon).", "rev-vdW-DF2 single point on a slab, with a search for lower electronic states, 3 runs (120 to 145 atoms): 74 to 692 s each on 16 vCPUs (AMD EPYC).", "r²SCAN+rVV10 single point on a slab, with a search for lower electronic states, 2 runs (120 to 145 atoms): 294 to 463 s each on 16 vCPUs (AMD EPYC, Intel Xeon).", "optB88-vdW single point on a slab, with a search for lower electronic states, 2 runs (120 to 145 atoms): 106 to 195 s each on 16 vCPUs (AMD EPYC, Intel Xeon).", "RPBE single point on a slab, with a search for lower electronic states, 2 runs (120 to 145 atoms): 81 to 132 s each on 16 vCPUs (AMD EPYC, Intel Xeon).", "rev-vdW-DF2 force constants of an adsorbate by finite differences in the DFT code, 5 runs (145 atoms): 1,431 to 4,668 s each on 16 vCPUs (AMD EPYC, Intel Xeon)."]}